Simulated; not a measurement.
{"formula": "CaBi2Se4", "space_group": "R-3m", "property": "refractive index and optical absorption", "method": {"name": "r²SCAN+rVV10 by independent particles, moved to HSE06's gap, without excitons, local fields, phonons or spin–orbit coupling", "program": "dft", "known_error": "In our test on PbTe, whose gap spin–orbit coupling nearly closes, this method falsely made it a solar cell of 28% efficiency."}, "notes": ["Local fields would lower the index and the absorption most for light polarised perpendicular to its layers. In our tests on four layered semiconductors, that index less the one within the layers was 0.2 to 0.6 too high, so a large birefringence may be half the real one, and a small one many times too small or of the wrong sign. If p, d or f levels of Bi form a band edge, spin–orbit coupling mixes them, which can brighten a weak or forbidden transition, though not one that parity forbids, and can shrink the spread between polarisations.", "The onsets share the error of HSE06's gap. In our tests on 56 compounds of Tl, Pb or Bi, HSE06 without spin–orbit coupling missed the measured gap by 0.5 eV on average, and was usually too wide.", "The remaining notes are on the crystal's structure and ground state.", "The ground state's two gaps alone don't show whether spin–orbit coupling has inverted the bands.", "Without spin–orbit coupling, the gap in r²SCAN+rVV10 of a compound of Pb, Bi or Po can be far wider than the real one, as it is in PbTe and Bi₂Te₃.", "With spin–orbit coupling a gap in r²SCAN+rVV10 is usually too narrow, unless the bands are inverted, so it needn't be nearer the real one than the gap without."], "caution": "Some of these results are doubtful; see the notes after them.", "values": {"refractive_index_at_long_wavelengths": 3.3, "electronic_permittivity": 10.9, "refractive_index_at_589_nm": 4.06, "refractive_index_at_589_nm_by_polarisation": {"across c": 4.22, "along c": 3.74}, "birefringence_at_long_wavelengths": 0.178, "birefringence_at_589_nm": 0.479, "abbe_number": null, "onset_of_direct_absorption_at_1_per_μm_eV": 1.79, "onset_above_band_gap_eV": 0.48, "onset_of_direct_absorption_at_10_per_μm_eV": 2.34, "direct_absorption_at_589_nm_per_μm": 3.3, "efficiency_of_an_ideal_solar_cell_0.5_μm_thick_by_direct_absorption_percent": 22.3}, "structure": {"cell": {"a": 4.159, "c": 39.674}, "sites": [["Ca", "3a", 0, 0, 0], ["Bi", "6c", 0, 0, 0.4257], ["Se", "6c", 0, 0, 0.131], ["Se", "6c", 0, 0, 0.2906]], "relaxed_in": "r²SCAN+rVV10", "starting_structure": "a calculated one from the Alexandria database"}, "ground_state": {"method": "r²SCAN+rVV10", "program": "dft", "energy_above_hull_meV_per_atom": 19, "magnetic_order": "none"}, "notes_on_the_results": {"notes": ["Spin–orbit coupling takes much of HSE06's gap, so this spectrum, which lacks it, may be far from the real one.", "Every transition is moved up by 0.24 eV, which makes the least direct gap 1.31 eV, as in HSE06. That is also its band gap.", "The transition across r²SCAN+rVV10's least direct gap, at Γ, is weak: its Kane energy 2|p|²/m is 0.43 eV, as a mean over polarisations (0.00 across c and 1.3 along c). The first transition at that point whose mean Kane energy is 1 eV or more lies 0.99 eV higher.", "Direct absorption that is under 1 per μm, but can still matter in a thick piece, begins at the least direct gap of 1.31 eV.", "Some polarisation reaches 1 per μm at 1.65 eV, and at 1.84 eV all of them do, a spread of 0.19 eV. By axis, it is first reached at 1.84 eV across c and 1.65 eV along c.", "Up to 8 eV, the mean ε₂, smoothed, has a peak of 22 at 4.1 eV.", "Light of 589 nm lies above the direct gap, so the index there is the real part of a complex one, which we haven't tested and which can change fast with the wavelength. The mean index rises by 0.5788 from 656 to 486 nm, for an Abbe number of 5.3, which doesn't count, since the crystal absorbs at or near those wavelengths.", "Sunlight (AM1.5G) offers 35.6 mA/cm² above the band gap of 1.31 eV, of which a film 500 nm thick on a mirror, with no reflection at its front, absorbs 24.1. With only the radiative loss of a perfect absorber with that gap, a film's efficiency would be 22.3%.", "Spin–orbit coupling, which is left out, narrows the least direct gap by 0.75 eV, and may move the onsets by as much. The absorption at 589 nm could then be much stronger. A solar cell's efficiency could be far from this one."]}, "run_times": {"this_property": ["HSE06 single point with band energies (7 atoms, 100 k-points, bands at 1 k-point): 27 s on 16 vCPUs (AMD EPYC).", "r²SCAN+rVV10 single point with independent-particle optics, 2 runs (7 atoms, 100 k-points): 18 s (1 k-point for the optics, 17 empty bands) and 2.0 min (41 empty bands) on 4 vCPUs (AMD EPYC).", "Together these used 17 vCPU-minutes."]}}